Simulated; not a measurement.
{"formula": "Cu3CoS4", "space_group": "P-43m", "property": "magnetic ground state among collinear orders", "method": {"name": "r²SCAN", "program": "dft", "known_error": "On metals of V to Ni other than oxides and halides in our tests, it told rightly whether a magnet has a net moment or is an antiferromagnet in 82 of 96, made strong magnets' net moments 14% too large on average, and gave moments to 13 of 22 that have no magnetic order. Its competing phases and elements may have used any of our builds. Put on one zero, their energies agreed within 0.13 meV per atom in nine of ten, but about one magnetic run in fifty ended in another state."}, "notes": ["The moments are spins alone, and a site's is that within a sphere whose radius is about 0.4 of its atom's shortest bond.", "Plain r²SCAN's moments in the antiferromagnetic metals that we tested were about right where the measured ones are large, but 1 to 2 μB too high where those are about 2 μB or less. Plain r²SCAN also gives moments, small or large, to many metals that have no magnetic order.", "Without a U, r²SCAN can turn an insulating sulfide or selenide with moments into a metal, as r²SCAN did GaV₄S₈ in our tests, though most such metals had no gap in HSE06 either."], "caution": "Some of these results are doubtful; see the notes after them.", "structure": {"cell": {"a": 5.277}, "sites": [["Cu", "3c", 0, 0.5, 0.5], ["Co", "1b", 0.5, 0.5, 0.5], ["S", "4e", 0.2549, 0.2549, 0.2549]], "relaxed_in": "r²SCAN", "starting_structure": "a calculated one from the Alexandria database"}, "values": {"magnetic_order": "antiferromagnetic", "kind_of_order_is_decided_in_this_method": true, "net_moment_μB_per_formula_unit": 0.0, "site_moments_μB": {"Cu": [0.16, -0.16, 0.0], "Co": [2.24, -2.24], "S": [0.16, -0.16]}, "list_of_orders": [{"order": "parallel spins", "energy_meV_per_magnetic_atom": 0}, {"order": "the ground state's order (spins opposed in 1/3 of the Co–Co pairs at 5.28 Å)", "energy_meV_per_magnetic_atom": 9.8}, {"order": "spins opposed in all of the Co–Co pairs at 5.28 Å", "energy_meV_per_magnetic_atom": 38}, {"order": "spins opposed in 2/3 of the Co–Co pairs at 5.28 Å", "energy_meV_per_magnetic_atom": 45}]}, "ground_state": {"method": "r²SCAN", "program": "dft", "energy_above_hull_meV_per_atom": 107}, "notes_on_the_results": {"notes": ["By their coarse meshes of k-points, the list's energies can be several meV off.", "Another structure of this formula, one built by analogy in space group I-42m, lies 69 meV per atom below the crystal.", "Spins are opposed in 1/3 of the Co–Co pairs at 5.28 Å and in 2/3 at 7.46 Å. The spins form alternating (100) layers, 5.3 Å apart.", "This is the lowest state found from nine collinear starts. The list's distances and energies, per Co, are from rougher runs with fewer k-points, on one structure close to the final one. With the two compared states relaxed and with the full k-points, this state lies 4.5 meV per Co below parallel spins.", "The Co ions lie on a symmetry axis and, by a rough count from the net moment, may have their d level partly filled, and no run started from a Jahn–Teller distortion that alternates from ion to ion. So r²SCAN could have missed a gap that needs such a distortion, or an order of the orbitals or charges.", "In its magnetic order, a distortion strains the crystal by up to 2.0%, which is averaged out in the structure that is given."]}}